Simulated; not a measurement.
{"formula": "Pa2IrS6", "space_group": "P2_1/c", "property": "band gap", "method": {"name": "HSE06, without phonons or spin–orbit coupling", "program": "dft", "known_error": "We have no test on such magnets, and in our tests on four magnetic dioxides of actinides HSE06 missed the measured gap by 0.3 eV on average."}, "notes": ["The least direct gap is taken within one spin.", "HSE06's band edges were sought on its k-mesh, at points where the ground state's bands lie at or near their edges, and where its own levels pointed to a narrower gap. So a place that symmetry doesn't fix is usually taken from those bands, and is only rough.", "HSE06 with spin–orbit coupling isn't set up here for magnets.", "Spin–orbit coupling, which is left out, splits a partly filled f shell, and may change this gap markedly.", "Coordinates of k are in the reciprocal axes of the conventional cell.", "The remaining notes are on the crystal's structure and ground state.", "Few compounds of Pa have been made, so a missing competing phase is likelier than usual.", "A partly filled 5f shell has several states in r²SCAN, and a calculation can end in one that is up to 0.1 eV per atom above the lowest, with another gap and another ranking of the magnetic orders.", "r²SCAN puts the filled 5f levels of protactinium too high and the empty ones too low, which can close a gap, and then makes its magnetic order unreliable.", "r²SCAN can give a metal moments that are too large, or that the real one lacks, and can choose the wrong order."], "caution": "The crystal's structure or ground state is in some doubt; see the notes after the results.", "structure": {"cell": {"a": 6.048, "b": 7.015, "c": 10.413, "beta": 123.97}, "sites": [["Pa", "4e", 0.2003, 0.1251, 0.7518], ["Ir", "2a", 0, 0, 0], ["S", "4e", 0.0956, 0.1911, 0.4445], ["S", "4e", 0.279, 0.6741, 0.4437], ["S", "4e", 0.3896, 0.0325, 0.2554]], "relaxed_in": "r²SCAN", "starting_structure": "a calculated one from the Alexandria database"}, "values": {"band_gap_eV": 1.13, "gap_type": "indirect", "valence_top_at": "near k = (0.14, 0.1, 0.08)", "conduction_bottom_at": "near k = (0.31, 0.19, −0.36)", "least_direct_gap_eV": 1.16, "least_direct_gap_at": "near k = (0.23, 0.17, −0.28)", "band_gap_with_spin_orbit_eV": null, "sizes_of_the_largest_moments_within_atomic_spheres_μB": {"Pa": 0.87}}, "ground_state": {"method": "r²SCAN", "program": "dft", "energy_above_hull_meV_per_atom": 0, "band_gap_eV": 0.0, "band_gap_with_spin_orbit_eV": 0.0, "magnetic_order": "ferromagnetic"}, "notes_on_the_results": {"notes": ["At their nearest, the two edges' k-points lie 0.28 Å⁻¹ apart.", "Both edges belong to the majority spin.", "The structure was relaxed as a metal's, since r²SCAN leaves it no gap.", "The remaining notes are on the crystal's structure and ground state.", "The ground state's moments on protactinium are the spins alone, without the orbital moments that spin–orbit coupling brings. The real moments on protactinium, and their order, may be quite different, or they may vanish.", "A distortion to a lower symmetry strains the crystal by up to 0.2% and shifts atoms by up to 0.04 Å, which is averaged out in the structure that is given.", "Spin–orbit coupling takes the ground state's density of states at the Fermi level from 0.28 to 0.67 per eV per atom. So large a change may come from a sharp peak, and is then unreliable.", "Spin–orbit coupling takes the ground state's largest spin moment from 0.66 to 0.45 μB."]}, "run_times": {"this_property": ["HSE06 single point with band energies, 5 runs (18 atoms, 48 k-points, spin-polarised): from 17 min to 41 min (both of those: bands at 10 k-points) on 32 vCPUs, summing to 2.3 h.", "PBEsol+U single point, 2 runs (18 atoms, 8 k-points, spin-polarised): 47 s to 7.4 min each on 4 vCPUs (Intel Xeon).", "PBEsol+U search for the lowest filling of the orbitals (18 atoms, 8 k-points, spin-polarised, light settings): 4.3 min on 4 vCPUs (Intel Xeon).", "Together these used 74 vCPU-hours."]}}